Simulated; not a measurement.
{"series": "Responses to fields and strains: ZrO2 with n Si on cation sites and n Sn on cation sites, in a cell of 32 formula units, stress-free", "what_changes": "the number n", "about": "These values are gathered from the members' own records, and the series may have further members that aren't given here. A pair of members is compared in the methods that have both. The methods disagree on it if two put it in opposite orders, each by more than any stated margin, and it's otherwise too close to tell if one is within that margin. Signs are counted likewise. A percentage is null where the mean size is within the margin. Agreement between methods doesn't show that they're right.", "quantities": [{"quantity": "the polar phase's mean static permittivity", "methods_and_checks": ["DFT, for one domain at 0 K, from structures that the learned potential PET-MAD proposed. Each functional has its own relaxations. Against measurements, the static permittivity of stress-free cells in r²SCAN+rVV10 had errors of −31 to +145% (8 values) in HfO2 and its alloys and −11 to +27% (6 values) in ZrO2 and its alloys."], "members": [{"member": "n = 0 (Zr32O64)", "r²SCAN+rVV10": 25.0, "r²SCAN": 25.8, "PBEsol": 26.4, "LDA": 24.5, "HSE06": 24.8}, {"member": "n = 1 (Zr30SiSnO64)", "r²SCAN+rVV10": 26.3, "r²SCAN": 27.0, "PBEsol": 28.1, "LDA": 25.8, "HSE06": 25.9}, {"member": "n = 2 (Zr28Si2Sn2O64)", "note": "No value in r²SCAN+rVV10. It relaxed to a structure nearer to the tetragonal phase."}], "agreement": {"margin": 0.3, "all methods": {"on_each_member's_sign": {"agree": 2, "disagree": 0}, "on_each_pair's_order": {"agree": 1, "disagree": 0}}, "r²SCAN against r²SCAN+rVV10": {"on_each_member's_sign": {"agree": 2, "disagree": 0}, "on_each_pair's_order": {"agree": 1, "disagree": 0}, "mean_difference": 0.75, "mean_absolute_difference_as_percent_of_the_mean_size": 2.9, "mean_absolute_difference_in_changes_between_members_as_percent_of_their_mean_size": 7.7}, "PBEsol against r²SCAN+rVV10": {"on_each_member's_sign": {"agree": 2, "disagree": 0}, "on_each_pair's_order": {"agree": 1, "disagree": 0}, "mean_difference": 1.6, "mean_absolute_difference_as_percent_of_the_mean_size": 6.2, "mean_absolute_difference_in_changes_between_members_as_percent_of_their_mean_size": 30.8}, "LDA against r²SCAN+rVV10": {"on_each_member's_sign": {"agree": 2, "disagree": 0}, "on_each_pair's_order": {"agree": 1, "disagree": 0}, "mean_difference": -0.5, "mean_absolute_difference_as_percent_of_the_mean_size": 1.9, "mean_absolute_difference_in_changes_between_members_as_percent_of_their_mean_size": 0.0}, "HSE06 against r²SCAN+rVV10": {"on_each_member's_sign": {"agree": 2, "disagree": 0}, "on_each_pair's_order": {"agree": 1, "disagree": 0}, "mean_difference": -0.3, "mean_absolute_difference_as_percent_of_the_mean_size": 1.2, "mean_absolute_difference_in_changes_between_members_as_percent_of_their_mean_size": 15.4}}}, {"quantity": "the polar phase's e33, in C/m²", "methods_and_checks": ["DFT, for one domain at 0 K, from structures that the learned potential PET-MAD proposed. Each functional has its own relaxations. Signs are for an axis along the polarisation, as counted from the fluorite structure. This quantity wasn't checked against measurements in HfO2 or ZrO2."], "members": [{"member": "n = 0 (Zr32O64)", "r²SCAN+rVV10": -1.66, "r²SCAN": -1.48, "PBEsol": -1.56, "LDA": -1.78, "HSE06": -1.41}, {"member": "n = 1 (Zr30SiSnO64)", "r²SCAN+rVV10": -2.15, "r²SCAN": -1.94, "PBEsol": -1.93, "LDA": -2.09, "HSE06": -1.85}, {"member": "n = 2 (Zr28Si2Sn2O64)", "note": "No value in r²SCAN+rVV10. It relaxed to a structure nearer to the tetragonal phase."}], "agreement": {"margin": 0.015, "all methods": {"on_each_member's_sign": {"agree": 2, "disagree": 0}, "on_each_pair's_order": {"agree": 1, "disagree": 0}}, "r²SCAN against r²SCAN+rVV10": {"on_each_member's_sign": {"agree": 2, "disagree": 0}, "on_each_pair's_order": {"agree": 1, "disagree": 0}, "mean_difference": 0.195, "mean_absolute_difference_as_percent_of_the_mean_size": 10.2, "mean_absolute_difference_in_changes_between_members_as_percent_of_their_mean_size": 6.1}, "PBEsol against r²SCAN+rVV10": {"on_each_member's_sign": {"agree": 2, "disagree": 0}, "on_each_pair's_order": {"agree": 1, "disagree": 0}, "mean_difference": 0.16, "mean_absolute_difference_as_percent_of_the_mean_size": 8.4, "mean_absolute_difference_in_changes_between_members_as_percent_of_their_mean_size": 24.5}, "LDA against r²SCAN+rVV10": {"on_each_member's_sign": {"agree": 2, "disagree": 0}, "on_each_pair's_order": {"agree": 1, "disagree": 0}, "mean_difference": -0.03, "mean_absolute_difference_as_percent_of_the_mean_size": 4.7, "mean_absolute_difference_in_changes_between_members_as_percent_of_their_mean_size": 36.7}, "HSE06 against r²SCAN+rVV10": {"on_each_member's_sign": {"agree": 2, "disagree": 0}, "on_each_pair's_order": {"agree": 1, "disagree": 0}, "mean_difference": 0.275, "mean_absolute_difference_as_percent_of_the_mean_size": 14.4, "mean_absolute_difference_in_changes_between_members_as_percent_of_their_mean_size": 10.2}}}, {"quantity": "the polar phase's d33 with its plane clamped, in pm/V", "methods_and_checks": ["DFT, for one domain at 0 K, from structures that the learned potential PET-MAD proposed. Each functional has its own relaxations. Signs are for an axis along the polarisation, as counted from the fluorite structure. This quantity wasn't checked against measurements in HfO2 or ZrO2."], "members": [{"member": "n = 0 (Zr32O64)", "r²SCAN+rVV10": -4.43, "r²SCAN": -3.9, "PBEsol": -4.29, "LDA": -4.76, "HSE06": -3.56}, {"member": "n = 1 (Zr30SiSnO64)", "r²SCAN+rVV10": -6.02, "r²SCAN": -5.38, "PBEsol": -5.47, "LDA": -5.65, "HSE06": -4.96}, {"member": "n = 2 (Zr28Si2Sn2O64)", "note": "No value in r²SCAN+rVV10. It relaxed to a structure nearer to the tetragonal phase."}], "agreement": {"margin": 0.05, "all methods": {"on_each_member's_sign": {"agree": 2, "disagree": 0}, "on_each_pair's_order": {"agree": 1, "disagree": 0}}, "r²SCAN against r²SCAN+rVV10": {"on_each_member's_sign": {"agree": 2, "disagree": 0}, "on_each_pair's_order": {"agree": 1, "disagree": 0}, "mean_difference": 0.585, "mean_absolute_difference_as_percent_of_the_mean_size": 11.2, "mean_absolute_difference_in_changes_between_members_as_percent_of_their_mean_size": 6.9}, "PBEsol against r²SCAN+rVV10": {"on_each_member's_sign": {"agree": 2, "disagree": 0}, "on_each_pair's_order": {"agree": 1, "disagree": 0}, "mean_difference": 0.345, "mean_absolute_difference_as_percent_of_the_mean_size": 6.6, "mean_absolute_difference_in_changes_between_members_as_percent_of_their_mean_size": 25.8}, "LDA against r²SCAN+rVV10": {"on_each_member's_sign": {"agree": 2, "disagree": 0}, "on_each_pair's_order": {"agree": 1, "disagree": 0}, "mean_difference": 0.02, "mean_absolute_difference_as_percent_of_the_mean_size": 6.7, "mean_absolute_difference_in_changes_between_members_as_percent_of_their_mean_size": 44.0}, "HSE06 against r²SCAN+rVV10": {"on_each_member's_sign": {"agree": 2, "disagree": 0}, "on_each_pair's_order": {"agree": 1, "disagree": 0}, "mean_difference": 0.965, "mean_absolute_difference_as_percent_of_the_mean_size": 18.5, "mean_absolute_difference_in_changes_between_members_as_percent_of_their_mean_size": 11.9}}}, {"quantity": "the tetragonal phase's mean static permittivity", "methods_and_checks": ["DFT, for one domain at 0 K, from structures that the learned potential PET-MAD proposed. Each functional has its own relaxations. Against measurements, the static permittivity of stress-free cells in r²SCAN+rVV10 had errors of −31 to +145% (8 values) in HfO2 and its alloys and −11 to +27% (6 values) in ZrO2 and its alloys."], "members": [{"member": "n = 0 (Zr32O64)", "r²SCAN+rVV10": 48.7, "r²SCAN": 56.8, "PBEsol": 51.5, "LDA": 40.2, "HSE06": 52.3}, {"member": "n = 1 (Zr30SiSnO64)", "r²SCAN+rVV10": 44.4, "r²SCAN": 51.0, "PBEsol": 46.6, "LDA": 36.4, "HSE06": 49.9}, {"member": "n = 2 (Zr28Si2Sn2O64)", "note": "In r²SCAN+rVV10, r²SCAN, PBEsol and HSE06 the tetragonal cell has distorted with the cell's own period, and only 57 to 75% of the Hf and Zr that could have eight bonds keep them. That can halve its permittivity. The other methods are in a less distorted form. In r²SCAN+rVV10 the tetragonal cell would deform if it were wholly free, so its permittivity is only that of a held cell. The other methods weren't tested for that.", "PBEsol": 41.2, "LDA": 37.5, "HSE06": 37.2}]}, {"quantity": "the monoclinic phase's mean static permittivity", "methods_and_checks": ["DFT, for one domain at 0 K, from structures that the learned potential PET-MAD proposed. Each functional has its own relaxations. Against measurements, the static permittivity of stress-free cells in r²SCAN+rVV10 had errors of −31 to +145% (8 values) in HfO2 and its alloys and −11 to +27% (6 values) in ZrO2 and its alloys."], "members": [{"member": "n = 0 (Zr32O64)", "r²SCAN+rVV10": 19.8, "r²SCAN": 20.1, "PBEsol": 20.6, "LDA": 19.5, "HSE06": 19.2}, {"member": "n = 1 (Zr30SiSnO64)", "r²SCAN+rVV10": 19.1, "r²SCAN": 19.5, "PBEsol": 20.0, "LDA": 18.9, "HSE06": 18.8}, {"member": "n = 2 (Zr28Si2Sn2O64)", "note": "In r²SCAN+rVV10 and r²SCAN the monoclinic cell lies 25 to 26% of the way from the pure phase to the polar phase, so its permittivity can be far from an undistorted one's. Of two searches for the stress-free monoclinic phase, before any neutral vacancy was added, the less distorted cell was kept, which lay 26% of the way to another phase or variant. The other, at 40%, was 5 meV per formula unit lower in r²SCAN+rVV10.", "r²SCAN+rVV10": 19.1, "r²SCAN": 19.4, "PBEsol": 19.7, "LDA": 19.5, "HSE06": 18.7}], "agreement": {"margin": 0.2, "all methods": {"on_each_member's_sign": {"agree": 3, "disagree": 0}, "on_each_pair's_order": {"agree": 1, "disagree": 1, "too_close_to_tell": 1}}, "r²SCAN against r²SCAN+rVV10": {"on_each_member's_sign": {"agree": 3, "disagree": 0}, "on_each_pair's_order": {"agree": 2, "disagree": 0, "too_close_to_tell": 1}, "mean_difference": 0.333, "mean_absolute_difference_as_percent_of_the_mean_size": 1.7, "mean_absolute_difference_in_changes_between_members_as_percent_of_their_mean_size": 14.3}, "PBEsol against r²SCAN+rVV10": {"on_each_member's_sign": {"agree": 3, "disagree": 0}, "on_each_pair's_order": {"agree": 2, "disagree": 0, "too_close_to_tell": 1}, "mean_difference": 0.767, "mean_absolute_difference_as_percent_of_the_mean_size": 4.0, "mean_absolute_difference_in_changes_between_members_as_percent_of_their_mean_size": 42.9}, "LDA against r²SCAN+rVV10": {"on_each_member's_sign": {"agree": 3, "disagree": 0}, "on_each_pair's_order": {"agree": 1, "disagree": 0, "too_close_to_tell": 2}, "mean_difference": -0.0333, "mean_absolute_difference_as_percent_of_the_mean_size": 1.6, "mean_absolute_difference_in_changes_between_members_as_percent_of_their_mean_size": 100.0}, "HSE06 against r²SCAN+rVV10": {"on_each_member's_sign": {"agree": 3, "disagree": 0}, "on_each_pair's_order": {"agree": 2, "disagree": 0, "too_close_to_tell": 1}, "mean_difference": -0.433, "mean_absolute_difference_as_percent_of_the_mean_size": 2.2, "mean_absolute_difference_in_changes_between_members_as_percent_of_their_mean_size": 42.9}}}]}